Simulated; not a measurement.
{"formula": "NbRh2Pd2", "space_group": "Cmcm", "property": "plasma frequency and Fermi velocity", "method": {"name": "r²SCAN", "program": "The DFT code and BoltzTraP2 26.3.1", "known_error": "In our tests on 28 metals, its plasma frequencies missed the measured ones by 13% in the median and were mostly too high, most of all in the magnets Fe and FeSn, at 1.7 and 2.6 times the measured."}, "notes": ["BoltzTraP2 interpolated the bands from 1629 irreducible k-points. The sums over the Fermi surface are at 300 K, without spin–orbit coupling. The plasma frequency is Drude's, unscreened. All electrons are taken to have one mean free path λ, which isn't calculated. Correlations that make electrons heavier are left out."], "values": {"plasma_frequency_eV": 3.18, "rms_fermi_velocity_1e5_m_per_s": 2.86, "resistivity_times_mean_free_path_1e-16_ohm_m2": 16.8, "lowest_plasma_frequency_eV": 2.75, "highest_plasma_frequency_eV": 3.53, "resistivity_times_mean_free_path_along_best_axis_1e-16_ohm_m2": 13.0, "resistivity_times_mean_free_path_along_worst_axis_1e-16_ohm_m2": 22.9}, "structure": {"cell": {"a": 3.896, "b": 19.568, "c": 3.889}, "sites": [["Nb", "4c", 0, 0.1552, 0.25], ["Rh", "4c", 0, 0.3516, 0.25], ["Rh", "4c", 0, 0.7499, 0.25], ["Pd", "4c", 0, 0.5512, 0.25], ["Pd", "4c", 0, 0.9467, 0.25]], "relaxed_in": "r²SCAN", "starting_structure": "a calculated one from the Alexandria database"}, "ground_state": {"method": "r²SCAN", "program": "dft", "energy_above_hull_meV_per_atom": 54, "magnetic_order": "none"}, "notes_on_the_results": {"notes": ["The plasma frequency is 3.53 eV along c, 3.23 along a and 2.75 along b, with a root mean square of 3.18. On their own k-mesh, these sums have 0.70 states per eV and atom at the Fermi level.", "The resistivity times λ is 13.0 × 10⁻¹⁶ Ω m² along c, 17.3 along a and 22.9 along b, with a harmonic mean of 16.8."]}, "run_times": {"this_property": ["r²SCAN single point with band energies (10 atoms, 280 k-points, bands at 96 k-points): 55 s on 4 vCPUs (Intel Xeon).", "r²SCAN single point with band energies, 7 runs (10 atoms, 280 k-points): from 10 s (bands at 258 k-points) to 21 s (bands at 814 k-points) on 16 vCPUs (AMD EPYC), summing to 1.9 min.", "BoltzTraP2, band interpolation and Boltzmann transport, 4 runs (10 atoms, 10 bands): from 4 s (96 irreducible k-points) to 20 s (1,629 irreducible k-points) on 4 vCPUs (AMD EPYC), summing to 34 s.", "Together these used 36 vCPU-minutes."]}}